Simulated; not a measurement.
{"formula": "La3ScGa2", "space_group": "Ibam", "property": "relaxed structure and formation energy", "method": {"name": "r²SCAN", "program": "dft", "known_error": "On alloys and other crystals with few anions or none in our tests, it missed measured formation enthalpies by 0.05 eV per atom and volumes by 1.5% on average. Its competing phases and elements may have used any of our builds. Put on one zero, their energies agreed within 0.13 meV per atom in nine of ten, but about one magnetic run in fifty ended in another state."}, "notes": ["A learned potential took the relaxation's first steps, and DFT finished it. No distortion of lower symmetry was looked for, except any that an order of spins or orbitals brings, so the crystal may be unstable against one.", "The hull is built from a list of measured and predicted phases of these elements, in the same method. Most of those were relaxed by a learned potential and then loosely by DFT, which in a few left the potential's cell as it was.", "In our tests the cohesive energies of 22 transition metals missed by 0.4 eV per atom on average, and a compound carries its elements' errors in proportion.", "The states at the Fermi level are averaged over about 0.1 eV.", "A label such as La1 counts that element's sites, in the structure's order.", "The formation energy is relative to double hcp La, hcp Sc (ferromagnetic in r²SCAN, unlike the real metal; the moments lower that metal by about 40 meV per Sc atom) and α-Ga.", "Our list of phases has no other structure of this formula, so none was compared."], "caution": "Some of these results are doubtful; see the notes after them.", "values": {"formation_energy_eV_per_atom": -0.467, "energy_above_hull_meV_per_atom": 54, "cohesive_energy_eV_per_atom": 4.05, "band_gap_eV": 0.0, "states_at_fermi_level_per_eV_per_atom": 0.64, "unenhanced_sommerfeld_coefficient_mJ_per_K2_per_mol_of_atoms": 1.52, "density_g_per_cm3": 5.75, "volume_Å3_per_atom": 28.95, "magnetic_order": "ferromagnetic", "kind_of_order_is_decided_in_this_method": true, "net_moment_μB_per_formula_unit": 2.14, "dimensions_of_bonding": 3, "is_polar": false, "nearest_neighbours_Å": {"Sc–Ga": 2.97, "La–Ga": 3.14}, "neighbours": {"La1": "4 Ga at 3.14 Å, 6 La (2 at 3.26 and 4 at 3.76 Å) and 2 Sc at 3.31 Å [distorted cuboctahedron]", "La2": "5 Ga at 3.15 to 3.65 Å, 2 Sc at 3.71 Å and 6 La (2 at 3.76, 2 at 3.94 and 2 at 3.98 Å)", "Sc": "4 Ga at 2.97 Å, 2 Sc at 3.26 Å and 6 La (2 at 3.31 and 4 at 3.71 Å) [cuboctahedron]", "Ga": "2 Sc at 2.97 Å and 7 La at 3.14 to 3.65 Å"}, "lowest_mixture_of_other_formulas": [{"formula": "LaScGa", "space_group": "Pnma", "share_of_atoms": 0.5, "formation_energy_eV_per_atom": -0.542, "structure_is_by_analogy": true}, {"formula": "La5Ga3", "space_group": "P4/ncc", "share_of_atoms": 0.333, "formation_energy_eV_per_atom": -0.557, "structure_is_from": "the Materials Project"}, {"formula": "La3Ga", "space_group": "P2_1/c", "share_of_atoms": 0.167, "formation_energy_eV_per_atom": -0.38, "structure_is_from": "our own calculations"}], "energy_above_that_mixture_meV_per_atom": 54}, "structure": {"cell": {"a": 6.616, "b": 16.095, "c": 6.526}, "sites": [["La", "4a", 0, 0, 0.25], ["La", "8j", 0.2407, 0.3185, 0], ["Sc", "4b", 0.5, 0, 0.25], ["Ga", "8j", 0.2259, 0.6232, 0]], "relaxed_in": "r²SCAN", "before_relaxation": {"source": "a calculated one from the Alexandria database", "space_group": "Ibam", "cell": {"a": 6.601, "b": 15.934, "c": 6.52}, "sites": [["La", "4a", 0, 0, 0.25], ["La", "8j", 0.2475, 0.3201, 0], ["Sc", "4b", 0.5, 0, 0.25], ["Ga", "8j", 0.2241, 0.6242, 0]]}}, "notes_on_the_results": {"notes": ["DFT often gives a metal weak moments that the real one lacks, so this one's may not be real."]}, "run_times": {"relaxation_and_ground_state": ["The learned potential PET-MAD, first guess at the structure, which DFT may not use (12 atoms): 10 s on 4 vCPUs (AMD EPYC).", "r²SCAN single point, 2 runs (12 atoms): 22 s (147 k-points, light settings) and 64 s (32 k-points, spin-polarised) on 4 vCPUs (Intel Xeon).", "r²SCAN single point, 23 runs (spin-polarised): from 14 s (12 atoms, 147 k-points, light settings) to 2.2 min (24 atoms, 72 k-points, light settings) on 16 vCPUs, summing to 20 min.", "r²SCAN relaxation, 2 runs (spin-polarised): 29 s (12 atoms, 120 k-points, 6 steps) and 81 s (24 atoms, 60 k-points, 5 steps) on 16 vCPUs (AMD EPYC).", "r²SCAN single point, 3 runs (12 atoms, 147 k-points, spin-polarised, light settings): 2.2 to 6.8 min each on 16 vCPUs (AMD EPYC), summing to 12 min.", "r²SCAN single point with band energies (12 atoms, 256 k-points, bands at 110 k-points, spin-polarised): 60 s on 16 vCPUs (AMD EPYC).", "Together these used 9.4 vCPU-hours."]}}